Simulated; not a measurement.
{"property": "capture of carriers at a defect's level", "host": "bixbyite In₂O₃", "formula": "In2O3", "space_group": "Ia-3", "defect": "N on a site of O next to Ti on a site of In", "symbol": "N_O–Ti_In", "level": "(+2/+1)", "lies_on": "site 2 of In's 2 kinds (6 O at a mean 2.19 Å in the crystal)", "method": "Every value is calculated by DFT, and not measured, in our plane-wave PAW DFT code. Each is under its method's name: the screened hybrid HSE06; DD-r²SCAN, which is r²SCAN with a share of 1/ε∞ = 0.232 of unscreened exact exchange; the middle-range hybrid HISS; or plain r²SCAN, whose gap is too narrow. The cell has 160 sites, on r²SCAN's lattice, with one mean-value k-point and smooth cutoffs centred on 510 eV (HSE06 and HISS) and 540 eV (DD-r²SCAN and r²SCAN). Each charge's start came from a search of many sites, shapes and spins in r²SCAN and HSE06, on an earlier build. HSE06 relaxed those starts. To find two states that a downhill path joins, one charge's structure is then given the other charge and relaxed. Each method relaxed both states at those spins, and followed each along the line through the minima, with closed shells kept unpolarised. Lower electronic states were searched for at both minima's structures, and not at the other points. The points take a looser SCF tolerance than the default, which moved a test's energy by under 0.2 meV. Where the carrier leaves its orbital on the defect, the difference of the two curves is extended as a straight line. Levels have Kumagai and Oba's correction (Phys. Rev. B 89, 195205), and count from that method's own band edges. The ions beyond the cell are added, as a second vibration that a point charge displaces, to the relaxation energies, Huang–Rhys factors, light, barriers and cross-sections. Cross-sections follow Alkauskas, Yan and Van de Walle (Phys. Rev. B 90, 075202), on each method's anharmonic curves. All take HSE06's electron–phonon coupling with the bands within 26 meV of the edge, uncorrected for the cell's charge, and a point charge's Sommerfeld factor at HSE06's harmonic mean mass. That analysis is by our own code. There is no spin–orbit coupling, dispersion term, vibrational entropy or narrowing of the gap by vibrations.", "lab_check": {"result": "This kind missed most of the marks that were set before it was compared with measurements. Only its levels passed. The figures are HSE06's, mostly for Si, Ge and GaN, and no gate oxide or silicon nitride was checked.", "levels": "Passed in HSE06 and DD-r²SCAN, and missed in the other two. 55 of 57 were found, and missed by 0.13 eV on average (10% of the gap), and by up to 0.67. DD-r²SCAN's missed by 0.13, HISS's by 0.18 and r²SCAN's by 0.28. Differences within a host missed by 0.14 eV, which is 90% of their mean size, though those over 0.2 eV had the right sign in 93% of pairs. The only three in oxides (Ga₂O₃ and ZnO) were all about 0.4 eV too shallow (34 to 71% of their depth). HSE06's gaps of GaN and AlN are 8% too narrow, and the other hybrids' 5 to 16% too wide. Oxides' gaps may be further off.", "relaxation_energies": "Missed. 20 were too large by 0.17 eV on average (53% of the measured mean), as an offset and not a factor, and the other hybrids' were larger still. In GaN about 0.07 eV of that comes from how the measured ones are defined. Changes within a host were good to 28%, and those over 0.1 eV had the right sign in 96% of pairs. Ten phonon energies were 37% too low, largely as they leave out the ions beyond the cell.", "light": "Missed. All 16 energies were too low, by 0.45 eV on average (17%; DD-r²SCAN's missed by 12% and HISS's by 11%) and by up to 1.3 in ZnO, though changes over 0.2 eV within a host all had the right sign. Ten widths in GaN were within 11% on average, but their order was unreliable.", "cross_sections": "Missed badly. 30 of 44 got a value. The 16 that release under three times their relaxation energy were off by a median factor of 10, and by up to 10⁵. The other 14 were off by a median factor of about 6,000, and by up to 10¹⁰ or more, nearly all too low, as were all 7 at attractive centres.", "barriers": "Missed. The cross-sections' own had a value for only 11, which missed by 0.02 eV on average, or as much as their size. Of the 16 classical barriers on the curves, 8 were under 0.1 eV, and the rest were 0.12 to 2.3 eV. So a high barrier or a small cross-section here doesn't show that the real capture is slow."}, "known_error": "A random sample, of 69 levels of 25 defects, was repeated in HSE06 in a cell about twice as large, at one k-point. In gaps over 2 eV the levels moved by 0.3% of the gap on average, the relaxation energies by 1.5% of their mean and the barriers by 5% of theirs. In narrower gaps those were 1.3%, 7% and 27%, the last mostly in a few cases. Cross-sections typically moved under twofold, but at worst by over 10⁵ (in Ge). By the later, fuller set of those repeats, about one in nine distances between the minima, and one in seven Huang–Rhys factors, moved by 10% or more. Searching 26 crossings in all coordinates changed their barriers by about 20% of their mean, and lowered 5 by over 0.1 eV. In a small cell, VASP's HSE06 repeated 172 sums of the two relaxation energies to 0.3% of their mean in the wider gaps, and to 0.5% in the narrower. In one more it ended in another electronic state, and was 55% higher. A barrier that rests on an extended curve is rough. Searching 61 defects again, with three times the random moves, found a lower state at 7 of their 183 stable charges (4%).", "definitions": "Q is the mass-weighted distance along the straight line from the higher charge's minimum (x = 0) to the lower's (x = 1). A charge's relaxation energy is its energy at the other's structure above its own minimum. Its phonon energy is from the cell's curvature along Q about that minimum, and its Huang–Rhys factor counts the phonons in its relaxation. A barrier on the curves is the least classical energy at which the two states meet, with the carrier at its band's edge. Tunnelling or a crossing off the line can make a real activation energy far lower, and a repulsive centre's field adds to it. Marcus's is (released − λ)²/4λ, for the mean relaxation energy λ, where the two are within twofold. A capture is inverted if it releases more than the final charge's relaxation energy. Light's energies are vertical ones, between the level and that band's edge. They're given where they lie in the gap and both charges keep the carrier on the defect, and don't show that it glows. A width is at half height, for a Gaussian. It takes one vibration along the line for all those in the cell, and so is narrower than they would give wherever soft and stiff ones both take part. A cross-section is for direct capture by many phonons alone, into one final structure, and is the coefficient over √(3kT/m), with the density-of-states mass. It leaves out capture through excited or hydrogen-like states, other vibrations, Auger capture and light, so a real one can be far larger. The carrier is taken to be in its band, though many oxides trap holes by themselves. A host's atom between the sites, with an empty site beside it, has sometimes just swung aside by about 1 Å, with its bonds whole. A small v is a vacancy.", "notes_with_values_in_HSE06_unless_they_name_another_method": ["In this host HSE06 traps a hole with no defect, about 0.12 eV from its band's edge. So a defect binds one only by as much as its level is deeper than that.", "Some of these results are doubtful; see the notes after them."], "band_gap_eV": {"HSE06": 2.6, "DD-r²SCAN": 3.52, "HISS": 3.55, "r²SCAN": 1.67}, "level_above_valence_band_eV": {"HSE06": 1.13, "DD-r²SCAN": 1.37, "HISS": 1.57, "r²SCAN": 0.14}, "distance_between_the_minima_u½Å": {"HSE06": 5.86, "DD-r²SCAN": 5.79, "HISS": 6.14, "r²SCAN": 5.29}, "longest_move_of_an_atom_Å": {"HSE06": 0.89, "DD-r²SCAN": 0.87, "HISS": 0.96, "r²SCAN": 0.75}, "part_of_each_relaxation_energy_from_ions_beyond_the_cell_eV": 0.22, "states": [{"charge": 2, "net_spin_μB": 0, "structure_in_HSE06": "One O lies between the sites, with 1 N at 1.52 Å, 1 Ti at 1.95 Å, 1 In at 2.07 Å and 1 O at 2.64 Å. One N lies 0.46 Å from a 4-fold site of O, with 1 O at 1.52 Å, 1 Ti at 1.96 Å and 2 In at 2.28 to 2.36 Å. One Ti lies on a 6-fold site of In, with 5 O at 1.86 to 2.14 Å and 1 N at 1.96 Å. A 4-fold site of O is empty, 1.06 Å from the O, 2.57 Å from the N and 2.44 Å from the Ti.", "relaxation_is_a_rough_one_from_an_extended_curve_in": "r²SCAN", "relaxation_energy_eV": {"HSE06": 1.85, "DD-r²SCAN": 1.91, "HISS": 2.23, "r²SCAN": 1.1}, "phonon_energy_meV": {"HSE06": 48, "DD-r²SCAN": 48, "HISS": 54, "r²SCAN": 42}, "Huang_Rhys_factor": {"HSE06": 37.0, "DD-r²SCAN": 38.0, "HISS": 41.0, "r²SCAN": 24.0}}, {"charge": 1, "net_spin_μB": 1, "structure_in_HSE06": "One N lies 0.33 Å from a 4-fold site of O, with 1 Ti at 2.02 Å, 3 In at 2.21 to 2.49 Å and 2 O at 2.58 to 2.68 Å. One Ti lies on a 6-fold site of In, with 5 O at 1.90 to 2.19 Å and 1 N at 2.02 Å. Those two atoms are 2.02 Å apart.", "relaxation_is_a_rough_one_from_an_extended_curve_in": "HSE06, DD-r²SCAN, HISS and r²SCAN", "relaxation_energy_eV": {"HSE06": 3.82, "DD-r²SCAN": 3.76, "HISS": 4.43, "r²SCAN": 3.11}, "phonon_energy_meV": {"HSE06": 35, "DD-r²SCAN": 36, "HISS": 37, "r²SCAN": 34}, "Huang_Rhys_factor": {"HSE06": 100.0, "DD-r²SCAN": 100.0, "HISS": 120.0, "r²SCAN": 87.0}}], "electron_capture": {"reaction": "N_O–Ti_In(+2) + e⁻ → N_O–Ti_In(+1)", "centre": "attractive", "energy_released_eV": {"HSE06": 1.47, "DD-r²SCAN": 2.15, "HISS": 1.98, "r²SCAN": 1.53}, "barrier_rests_on_an_extended_curve_in": "HSE06, HISS and r²SCAN", "barrier_on_the_curves_eV": {"r²SCAN": "0.2 to 0.3, by where the extension begins"}, "Marcus's_barrier_eV": {"DD-r²SCAN": 0.04, "HISS": 0.14}, "no_cross_section": "No usable electron–phonon coupling was obtained."}, "hole_capture": {"reaction": "N_O–Ti_In(+1) + h⁺ → N_O–Ti_In(+2)", "centre": "repulsive", "energy_released_eV": {"HSE06": 1.13, "DD-r²SCAN": 1.37, "HISS": 1.57, "r²SCAN": 0.14}, "Marcus's_barrier_eV": {"DD-r²SCAN": 0.19, "HISS": 0.23}, "no_cross_section": "No usable electron–phonon coupling was obtained."}, "agreement_between_methods": {"the_level_lies": {"in the gap's lower half": "HSE06, DD-r²SCAN, HISS and r²SCAN"}, "the_lower_barrier_on_the_curves_is": {"the hole's": "HSE06, DD-r²SCAN and HISS"}, "the_electron's_capture_is": {"not inverted": "HSE06, DD-r²SCAN, HISS and r²SCAN"}, "the_hole's_capture_is": {"not inverted": "HSE06, DD-r²SCAN, HISS and r²SCAN"}, "range_of_λ_among_the_hybrids_as_percent_of_its_mean": 17}, "atoms_in_HSE06": {"orbital_that_takes_the_carrier": "By Löwdin's projections at x = 0.5 and one k-point, which can make like atoms differ, it has 56% on N1 (mostly p) and 24% on O1 (mostly p), and 1% on the half of the atoms that is furthest from the defect.", "bonds_and_near_distances_that_change_most_Å_from_+2_to_+1": ["O1–N1 1.523 → 2.579", "In3–O1 3.118 → 2.236", "O1–In4 2.951 → 2.254", "O1–Ti1 1.947 → 2.141", "In1–N1 2.615 → 2.493", "In1–O8 2.090 → 2.202"], "columns": "atom | place at x = 0, in Å from the defect's middle | move to x = 1, in Å | moments at x = 0 and 1, in μB | Bader charges likewise", "nearest_atoms": ["N1 | -1.29 -0.13 -0.21 | -0.19 0.03 -0.01 | 0.00 0.72 | -0.87 -1.17", "Ti1 | -0.02 -0.81 1.12 | 0.03 0.10 -0.12 | 0.00 0.00 | 2.35 2.38", "O1 | 0.14 0.34 -0.44 | 0.87 0.19 0.03 | 0.00 0.09 | -0.93 -1.29", "O2 | -1.04 -2.17 1.88 | 0.01 0.09 -0.05 | 0.00 0.02 | -1.29 -1.29", "O3 | 1.10 -2.05 0.12 | -0.08 -0.03 -0.02 | 0.00 0.00 | -1.30 -1.30", "O4 | 1.45 0.05 2.14 | -0.04 -0.03 0.04 | 0.00 0.00 | -1.30 -1.30", "In1 | -0.46 1.79 -1.78 | 0.12 -0.17 0.16 | 0.00 0.03 | 1.96 1.94", "O5 | -1.15 0.48 2.41 | -0.02 0.05 -0.04 | 0.00 0.01 | -1.32 -1.32", "In2 | -2.51 -0.99 -1.93 | -0.04 -0.01 0.00 | 0.00 0.01 | 1.94 1.93", "In3 | 2.56 1.60 1.09 | -0.09 -0.03 -0.14 | 0.00 0.00 | 1.94 1.98", "In4 | 2.57 -1.12 -1.26 | -0.08 0.15 0.04 | 0.00 0.00 | 1.95 1.97", "In5 | -2.49 1.53 0.96 | -0.04 0.02 -0.01 | 0.00 0.02 | 1.93 1.94", "O6 | 3.71 0.20 0.00 | 0.15 0.03 0.00 | 0.00 0.01 | -1.29 -1.30", "O7 | -3.52 -2.06 -0.38 | -0.03 -0.03 0.00 | 0.00 0.03 | -1.31 -1.30", "O8 | -1.65 3.11 -2.88 | 0.06 -0.11 0.09 | 0.00 0.00 | -1.30 -1.31"]}, "curves_in_HSE06": {"columns": "x | Q in u½Å | the cell's energy in eV above its own minimum, of N_O–Ti_In(+2) | of N_O–Ti_In(+1). Brackets mark a point that the curve leaves out, as one charge's electrons are changing their state there or before it, and a dash one that wasn't obtained.", "points": ["-0.38 | -2.20 | 2.678 | (4.318)", "-0.30 | -1.78 | 1.464 | (3.108)", "-0.22 | -1.29 | 0.639 | (2.285)", "-0.16 | -0.91 | 0.274 | (1.922)", "0.00 | 0.00 | 0.000 | (1.650)", "0.12 | 0.73 | 0.102 | (1.752)", "0.25 | 1.47 | 0.328 | (1.956)", "0.38 | 2.20 | 0.596 | 1.570", "0.50 | 2.93 | 0.861 | 1.020", "0.62 | 3.66 | 1.097 | 0.590", "0.75 | 4.40 | 1.294 | 0.274", "0.88 | 5.13 | 1.463 | 0.073", "1.00 | 5.86 | 1.628 | 0.000", "1.18 | 6.90 | 1.966 | 0.175", "1.32 | 7.74 | 2.482 | 0.638", "1.46 | 8.54 | 3.299 | 1.440", "1.59 | 9.31 | 4.500 | 2.642"]}, "host_crystal": {"primitive_cell_Å": ["5.0785 5.0785 5.0785", "5.0785 -5.0785 -5.0785", "-5.0785 5.0785 -5.0785"], "supercell_matrix": [[-1, 1, 0], [-1, -1, -2], [-1, -2, -1]], "nearest_image_Å": 14.4, "means_over_directions_in_r²SCAN": {"optical_permittivity": 4.31, "static_permittivity": 10.5, "mean_longitudinal_optical_phonon_meV": 70}, "masses_of_one_band_and_valley_in_HSE06": {"electron": {"density_of_states": 0.22, "harmonic_mean": 0.22}, "hole": {"density_of_states": 5.0, "harmonic_mean": 4.4}}}, "notes_on_the_results": {"notes_with_values_in_HSE06_unless_they_name_another_method": ["This N_O–Ti_In(+2) lies 0.86 eV above the lowest that was found at that charge, and so is metastable. The level between the two charges' lowest states is at 1.99 eV from the valence band's edge.", "At the other charge's structure N_O–Ti_In(+2) has a lower electronic state than the one whose values are given: by 0.66 eV in HSE06 (net spin 2 μB), 0.89 eV in DD-r²SCAN (net spin 2 μB) and 0.89 eV in HISS (net spin 2 μB).", "N_O–Ti_In(+1) is never the lowest charge (a negative U), by at least 0.21 eV: +2 and 0 are equal at 1.78 eV from the valence band's edge.", "In HSE06, DD-r²SCAN, HISS and r²SCAN an atom moves by over 0.6 Å, so one straight vibration describes the change only roughly."]}, "run_times": ["HSE06 relaxation and search for lower electronic states in our DFT code, 4 runs (160 atoms): 23 to 30 s each on one H100.", "HSE06 in our DFT code: both charges' relaxations, the points of both curves, and the searches for lower electronic states (160 atoms): 415 s on one H100.", "HSE06 relaxation of the perfect supercell, and band edges in the primitive cell, in our DFT code (160 atoms): 18 s on one H200.", "DD-r²SCAN in our DFT code: both charges' relaxations, the points of both curves, and the searches for lower electronic states (160 atoms): 481 s on one H100.", "DD-r²SCAN relaxation of the perfect supercell, and band edges in the primitive cell, in our DFT code (160 atoms): 17 s on one H100.", "HISS in our DFT code: both charges' relaxations, the points of both curves, and the searches for lower electronic states (160 atoms): 477 s on one H100.", "HISS relaxation of the perfect supercell, and band edges in the primitive cell, in our DFT code (160 atoms): 38 s on one H200.", "r²SCAN in our DFT code: both charges' relaxations, the points of both curves, and the searches for lower electronic states (160 atoms): 2,260 s on 32 vCPUs (Intel Xeon Platinum 8488C).", "r²SCAN relaxation of the perfect supercell, and band edges in the primitive cell, in our DFT code (160 atoms): 28 s on 32 vCPUs (AMD EPYC)."]}